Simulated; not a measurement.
{"formula": "Ag2MgPdF6", "space_group": "C2/m", "property": "relaxed structure and formation energy", "method": {"name": "r²SCAN", "program": "dft", "known_error": "On oxides and halides in our tests, it missed measured formation enthalpies by 0.07 eV per atom and volumes by 1% on average. Its competing phases and elements may have used any of our builds. Put on one zero, their energies agreed within 0.13 meV per atom in nine of ten, but about one magnetic run in fifty ended in another state."}, "notes": ["A learned potential took the relaxation's first steps, and DFT finished it. No distortion of lower symmetry was looked for, except any that an order of spins or orbitals brings, so the crystal may be unstable against one.", "The hull is built from a list of measured and predicted phases of these elements, in the same method. Most of those were relaxed by a learned potential and then loosely by DFT, which in a few left the potential's cell as it was.", "In our tests the cohesive energies of 22 transition metals missed by 0.4 eV per atom on average, and a compound carries its elements' errors in proportion.", "A label such as F1 counts that element's sites, in the structure's order.", "Our list of phases has no other structure of this formula, so none was compared.", "r²SCAN puts Cu's and Ag's filled d levels too high, so such a compound's gap is typically 1 to 2 eV too narrow, and can close."], "caution": "Some of these results are doubtful; see the notes after them.", "values": {"formation_energy_eV_per_atom": -2.023, "energy_above_hull_meV_per_atom": 29, "cohesive_energy_eV_per_atom": 3.71, "band_gap_eV": 1.47, "gap_is_direct": false, "least_direct_gap_eV": 1.54, "density_g_per_cm3": 5.8, "volume_Å3_per_atom": 13.18, "magnetic_order": "none", "dimensions_of_bonding": 3, "is_polar": false, "nearest_neighbours_Å": {"Mg–F": 1.93, "Pd–F": 1.97, "Ag–F": 2.29}, "neighbours": {"Ag": "7 F at 2.29 to 2.79 Å and 1 Pd at 2.93 Å [1 more F at 3.03 Å]", "Mg": "6 F (2 at 1.93 and 4 at 2.00 Å) [MgF₆ octahedron, angles 85 to 95°]", "Pd": "4 F at 1.97 Å and 2 Ag at 2.93 Å [PdF₄ square, angles 85 to 95°]", "F1": "1 Mg at 1.93 Å and 3 Ag (1 at 2.29 and 2 at 2.79 Å)", "F2": "1 Pd at 1.97 Å, 1 Mg at 2.00 Å and 2 Ag at 2.54 and 2.58 Å"}, "shortest_distances_of_other_pairs_Å": {"Ag–Mg": 3.45, "Mg–Pd": 3.62, "Ag–Ag": 3.68}, "lowest_mixture_of_other_formulas": [{"formula": "Ag2PdF4", "space_group": "P2_1/c", "share_of_atoms": 0.7, "formation_energy_eV_per_atom": -1.288, "structure_is_by_analogy": true}, {"formula": "MgF2", "space_group": "P4_2/mnm", "share_of_atoms": 0.3, "formation_energy_eV_per_atom": -3.835, "structure_is_from": "the Materials Project"}], "energy_above_that_mixture_meV_per_atom": 29}, "structure": {"cell": {"a": 10.553, "b": 5.428, "c": 4.789, "beta": 106.04}, "sites": [["Ag", "4i", 0.282, 0, 0.7692], ["Mg", "2a", 0, 0, 0], ["Pd", "2d", 0, 0.5, 0.5], ["F", "4i", 0.1695, 0, 0.2862], ["F", "8j", 0.0799, 0.2562, 0.8008]], "relaxed_in": "r²SCAN", "before_relaxation": {"source": "a calculated one from the Alexandria database", "space_group": "C2/m", "cell": {"a": 10.891, "b": 5.531, "c": 4.89, "beta": 107.02}, "sites": [["Ag", "4i", 0.2822, 0, 0.7644], ["Mg", "2a", 0, 0, 0], ["Pd", "2d", 0, 0.5, 0.5], ["F", "4i", 0.1672, 0, 0.2881], ["F", "8j", 0.0791, 0.2572, 0.8033]]}}, "notes_on_the_results": {"notes": ["In a separate calculation of its elastic constants at 0 K, a strain lowered the structure's energy, so it came out mechanically unstable. These values are for it undistorted.", "Through its 7 F, Ag shares edges with 4 Ag, 3 Mg and 1 Pd, and corners with 2 Ag, 1 Mg and 2 Pd. Through its 6 F, Mg shares edges with 6 Ag, and corners with 2 Ag and 4 Pd. Through its 4 F, Pd shares edges with 2 Ag, and corners with 4 Ag and 4 Mg.", "The formation energy is relative to fcc Ag, hcp Mg, fcc Pd (ferromagnetic in r²SCAN, unlike the real metal; the moments lower that metal by about 10 meV per Pd atom) and F₂ molecules.", "No moments survive from a start with parallel spins.", "The band gap is indirect, from the zone-boundary point k = (1, 0, −0.5) to the zone-boundary point k = (0.5, 0.5, 0). The least direct gap lies at the zone-boundary point k = (0.5, 0.5, 0). Here k is in the reciprocal axes of the conventional cell."]}, "run_times": {"relaxation_and_ground_state": ["The learned potential PET-MAD, first guess at the structure, which DFT may not use (10 atoms): 17 s on 4 vCPUs (Intel Xeon).", "r²SCAN single point, 2 runs (10 atoms): 14 s (75 k-points, spin-polarised) and 17 s (300 k-points) on 4 vCPUs (AMD EPYC).", "r²SCAN relaxation (10 atoms, 75 k-points, 6 steps): 13 s on 4 vCPUs (AMD EPYC).", "r²SCAN single point with band energies, 3 runs (10 atoms, 75 k-points): from 9 s (bands at 10 k-points) to 18 s (bands at 143 k-points) on 4 vCPUs (AMD EPYC), summing to 38 s.", "Together these used 6.6 vCPU-minutes."]}}